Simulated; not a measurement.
{"formula": "Y4Mg3Pd", "space_group": "P4/mmm", "property": "optical response and colour of a metal", "method": {"name": "r²SCAN", "program": "dft", "known_error": "In our tests on 21 metals, its reflectance near 633 nm missed the measured one by 4 percentage points in the median, but by 19 to 28 in copper, TiN and AuAl₂, and in an earlier test by 38 in VN."}, "notes": ["The spectrum is that of independent particles, without local fields or spin–orbit coupling. The free electrons' damping isn't calculated, but taken as 0.1 eV. The transitions between bands are smeared by 0.1 eV, and their lifetimes, which would smooth peaks and dips, are left out.", "A reflectance is a flat surface's at normal incidence, and the colour is that of its mirror reflection in daylight. They and ε are means over polarisations. The film is free-standing and has that mean ε, and the sunlight is AM1.5G. The sphere is far smaller than the wavelength, and a value for a range is a mean over photon energy.", "These are the figures of the magnetic order that is given, and can change much with that order. The plasma energy and colour can be far off if the moments are false.", "The lowest plasmon is taken as the first energy at which ε₁ rises through zero with an ε₂ under 2, or under 5 if that zero is sharp. The strongest peak of energy loss can lie far higher. Over 8 eV ε₁ often grazes zero, so the plasmon can be many eV wide, and another zero could have counted. Its energy hasn't been tested against measurement."], "caution": "The crystal's structure or ground state is in some doubt; see the notes after the results.", "values": {"unscreened_plasma_energy_of_free_electrons_eV": 3.06, "least_unscreened_plasma_energy_over_polarisations_eV": 2.89, "polarisation_of_plasmon_and_onset": "none, as they are those of the mean ε", "lowest_plasmon_eV": 11.33, "interband_onset_eV": null, "reflectance_percent": {"450 nm": 49, "550 nm": 49, "633 nm": 52, "650 nm": 53}, "permittivity_at_633_nm": {"ε1": -3.0, "ε2": 14}, "interband_ε2": {"0.5 eV": 65, "0.75 eV": 37, "1 eV": 26, "1.25 eV": 19, "1.5 eV": 17, "2 eV": 13, "3 eV": 8.9, "5 eV": 6.4}, "plasmonic_quality_−ε1/ε2_at_633_nm": 0.22, "colour_CIELAB": {"L*": 76, "a*": 2, "b*": 1, "C*": 2}, "sunlight_absorbed_by_an_opaque_piece_percent": 42, "daylight_through_a_10_nm_film_percent": 34, "width_of_hyperbolic_range_eV": 0.0, "absorption_of_a_small_sphere_in_water_um2_per_um3": {"400 to 700 nm": 23, "700 to 1350 nm": 7.5}, "mean_interband_ε2_from_800_to_2500_nm": 30}, "structure": {"cell": {"a": 3.672, "c": 15.348}, "sites": [["Y", "2g", 0, 0, 0.1304], ["Y", "2g", 0, 0, 0.3932], ["Mg", "1c", 0.5, 0.5, 0], ["Mg", "2h", 0.5, 0.5, 0.2589], ["Pd", "1d", 0.5, 0.5, 0.5]], "relaxed_in": "r²SCAN", "starting_structure": "a calculated one from the Alexandria database"}, "ground_state": {"method": "r²SCAN", "program": "dft", "energy_above_hull_meV_per_atom": 27, "magnetic_order": "antiferromagnetic", "kind_of_order_is_decided_in_this_method": false}, "notes_on_the_results": {"notes": ["The free electrons' plasma energy is 3.06 eV (3.1 across c and 2.9 along c). With the transitions between bands, the lowest plasmon lies at 11.33 eV, where the mean ε₁ rises through zero and ε₂, with the free electrons' part, is 0.36.", "The mean ε₂ of the transitions between bands is already over 1 at 0.3 eV, the lowest energy that is looked at, so no onset is given. A clear window, in which it stays under 1 just above the plasmon, is looked for only where the plasmon lies under 5 eV.", "At 633 nm, depending on the polarisation, it reflects 51% across c and 54% along c, a contrast of 3 points.", "The absorption of a small sphere of it in water has no strong, clear peak between 0.5 and 5 eV, but rises to 66 μm² per μm³ by 5 eV. The sphere's plasmon needs ε₁ near −3.5 and a small ε₂.", "From 4.44 eV to 4.96 eV, ε₁ is negative for one polarisation and positive for another. But to count as hyperbolic it has to be larger in size than ε₂ in both, and no such range is 0.05 eV wide. Within that stretch it comes nearest at 4.76 eV, where ε is −0.81 + 5.5i across c and 0.40 + 6.2i along c.", "The remaining notes are on the crystal's structure and ground state.", "The magnetic order is undecided, since the lowest states are too close to rank with confidence. Only some starts reach its moments, and DFT often gives such a metal moments that the real one lacks, so this one's may not be real."]}, "run_times": {"this_property": ["r²SCAN single point with independent-particle optics (8 atoms, 484 k-points, 242-point k-mesh for the optics, 132 bands, k·p interpolation between the k-points, spin-polarised): 3.0 min on 4 vCPUs (AMD EPYC)."]}}